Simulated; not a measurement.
{"formula": "FeCoIrGa", "space_group": "F-43m", "property": "Mössbauer parameters", "of": {"nucleus": "193Ir"}, "method": {"name": "r²SCAN", "program": "dft", "known_error": "In our tests its isomer shifts missed 7 measured ones by 0.12 mm/s on average, of a range of 2.5, but none was in an alloy."}, "notes": ["The parameters are for atoms at rest. They are calculated with harder PAW data than usual. Velocities are for the γ ray of 73 keV.", "The hyperfine field rests on the calculated magnetic order, leaves out its orbital and dipolar parts, which can be as large, and isn't given as a value. It has hardly been tested at this nucleus, and may be several times off.", "The isomer shift is against Ir metal, from the density at the nucleus by a straight line that is fitted to the measured shifts of 7 sites. So few sites make the known error itself unsure, and five of them are complex ions, which we calculated in salts of our own choice.", "The values leave out spin–orbit coupling.", "The remaining notes are on the crystal's structure and ground state.", "r²SCAN can give a metal moments that are too large, or that the real one lacks, and can choose the wrong order."], "values": {"sites": {"Ir": {"isomer_shift_mm_per_s": 0.18, "quadrupole_splitting_mm_per_s": 0, "contact_hyperfine_field_T": null}}}, "structure": {"cell": {"a": 5.894}, "sites": [["Fe", "4a", 0, 0, 0], ["Co", "4c", 0.25, 0.25, 0.25], ["Ir", "4d", 0.75, 0.75, 0.75], ["Ga", "4b", 0.5, 0.5, 0.5]], "relaxed_in": "r²SCAN", "starting_structure": "a calculated one from the Open Quantum Materials Database"}, "ground_state": {"method": "r²SCAN", "program": "dft", "energy_above_hull_meV_per_atom": 0, "magnetic_order": "ferromagnetic"}, "notes_on_the_results": {"notes": ["At Ir the calculation gives a contact hyperfine field of −58.7 T, counted as positive along the crystal's net spin moment.", "By Löwdin's projections, Ir's d orbitals hold 8.19 electrons. These counts move charge from anions to cations, so they compare only between sites with like neighbours, and to about 0.03 electron."]}, "run_times": {"this_property": ["r²SCAN single point with electric field gradients (4 atoms, 27×27×27 k-mesh, spin-polarised, 800 eV cutoff): 95 s on 16 vCPUs (AMD EPYC).", "r²SCAN single point with electric field gradients (4 atoms, 20×20×20 k-mesh, spin-polarised, 800 eV cutoff): 2.1 min on 4 vCPUs (AMD EPYC).", "r²SCAN single point (4 atoms, 16×16×16 k-mesh, spin-polarised): 56 s on 4 vCPUs (AMD EPYC).", "Together these used 38 vCPU-minutes."]}}